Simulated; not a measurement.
{"formula": "Ni3Rh2Se8", "space_group": "C2/m", "property": "relaxed structure and formation energy", "method": {"name": "r²SCAN", "program": "dft", "known_error": "On magnetic metals in our tests, it missed measured formation enthalpies by 0.08 eV per atom and volumes by 2% on average. Its competing phases and elements may have used any of our builds. Put on one zero, their energies agreed within 0.13 meV per atom in nine of ten, but about one magnetic run in fifty ended in another state."}, "notes": ["A learned potential took the relaxation's first steps, and DFT finished it. No distortion of lower symmetry was looked for, except any that an order of spins or orbitals brings, so the crystal may be unstable against one.", "The hull is built from a list of measured and predicted phases of these elements, in the same method. Most of those were relaxed by a learned potential and then loosely by DFT, which in a few left the potential's cell as it was.", "In our tests the cohesive energies of 22 transition metals missed by 0.4 eV per atom on average, and a compound carries its elements' errors in proportion.", "The states at the Fermi level are averaged over about 0.1 eV.", "A label such as Ni1 counts that element's sites, in the structure's order.", "The formation energy is relative to ferromagnetic fcc Ni, fcc Rh and trigonal Se.", "Our list of phases has no other structure of this formula, so none was compared.", "Without a U, r²SCAN can turn an insulating sulfide or selenide with moments into a metal, as r²SCAN did GaV₄S₈ in our tests, though most such metals had no gap in HSE06 either.", "r²SCAN can give a metal moments that are too large, or that the real one lacks, and can choose the wrong order."], "structure": {"cell": {"a": 10.714, "b": 7.26, "c": 6.181, "beta": 89.74}, "sites": [["Ni", "2a", 0, 0, 0], ["Ni", "4h", 0, 0.2491, 0.5], ["Rh", "4i", 0.2737, 0, 0.9654], ["Se", "4i", 0.1158, 0, 0.3293], ["Se", "4i", 0.3747, 0, 0.6194], ["Se", "8j", 0.1254, 0.2399, 0.8411]], "relaxed_in": "r²SCAN", "before_relaxation": {"source": "a calculated one from the Alexandria database", "space_group": "C2/m", "cell": {"a": 10.542, "b": 7.38, "c": 6.214, "beta": 91.51}, "sites": [["Ni", "2a", 0, 0, 0], ["Ni", "4h", 0, 0.2515, 0.5], ["Rh", "4i", 0.2732, 0, 0.963], ["Se", "4i", 0.1184, 0, 0.3411], ["Se", "4i", 0.3714, 0, 0.6159], ["Se", "8j", 0.1214, 0.242, 0.8409]]}}, "values": {"formation_energy_eV_per_atom": -0.349, "energy_above_hull_meV_per_atom": 87, "cohesive_energy_eV_per_atom": 3.82, "band_gap_eV": 0.0, "states_at_fermi_level_per_eV_per_atom": 0.39, "unenhanced_sommerfeld_coefficient_mJ_per_K2_per_mol_of_atoms": 0.91, "density_g_per_cm3": 7.0, "volume_Å3_per_atom": 18.49, "magnetic_order": "antiferromagnetic", "kind_of_order_is_decided_in_this_method": true, "net_moment_μB_per_formula_unit": 0.0, "dimensions_of_bonding": 3, "is_polar": false, "nearest_neighbours_Å": {"Ni–Se": 2.38, "Rh–Se": 2.39}, "neighbours": {"Ni1": "6 Se (2 at 2.39 and 4 at 2.41 Å) and 2 Rh at 2.94 Å [NiSe₆ octahedron, angles 87 to 93°]", "Ni2": "6 Se (2 at 2.38, 2 at 2.43 and 2 at 2.51 Å) [NiSe₆ octahedron, angles 80 to 99°]", "Rh": "6 Se (5 at 2.39 to 2.49 and 1 at 2.81 Å) and 1 Ni at 2.94 Å [RhSe₆ octahedron, uneven bonds, angles 82 to 104°]", "Se1": "3 Ni (1 at 2.39 and 2 at 2.43 Å) and 1 Rh at 2.81 Å", "Se2": "2 Ni at 2.38 Å and 1 Rh at 2.39 Å", "Se3": "2 Ni at 2.41 and 2.51 Å and 2 Rh at 2.48 and 2.49 Å"}, "shortest_distances_of_other_pairs_Å": {"Ni–Ni": 3.58, "Rh–Rh": 3.69}, "lowest_mixture_of_other_formulas": [{"formula": "Ni3Se4", "space_group": "Fd-3m", "share_of_atoms": 0.538, "formation_energy_eV_per_atom": -0.368, "structure_is_from": "the Materials Project"}, {"formula": "RhSe2", "space_group": "Pnma", "share_of_atoms": 0.462, "formation_energy_eV_per_atom": -0.517, "structure_is_from": "the Materials Project"}], "energy_above_that_mixture_meV_per_atom": 87}, "notes_on_the_results": {"notes": ["Through its 6 Se, Ni1 shares faces with 2 Rh, edges with 4 Ni, and corners with 4 Rh. Through its 6 Se, Ni2 shares edges with 4 Ni, and corners with 8 Rh. Through its 6 Se, Rh shares a face with 1 Ni, edges with 2 Rh, and corners with 10 Ni."]}, "run_times": {"relaxation_and_ground_state": ["The learned potential PET-OMat, first guess at the structure, which DFT may not use (13 atoms): 7 s on 4 vCPUs (AMD EPYC).", "r²SCAN single point, 2 runs (13 atoms): 10 s (144 k-points, light settings) and 21 s (48 k-points, spin-polarised) on 4 vCPUs.", "r²SCAN single point, 18 runs (spin-polarised): from 10 s (13 atoms, 150 k-points, light settings) to 1.9 min (26 atoms, 80 k-points, light settings) on 16 vCPUs, summing to 12 min.", "r²SCAN relaxation, 2 runs (spin-polarised): 36 s (13 atoms, 150 k-points, 8 steps) and 74 s (26 atoms, 96 k-points, 6 steps) on 16 vCPUs.", "r²SCAN single point with band energies (26 atoms, 180 k-points, bands at 144 k-points, spin-polarised): 6.5 min on 16 vCPUs (Intel Xeon).", "Together these used 5.6 vCPU-hours."]}}